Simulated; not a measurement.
{"material": "amorphous Si₅₀K₃₀B₁₃Na₇ oxide", "nominal_atomic_percent": {"B": 5.46, "K": 12.61, "Na": 2.94, "O": 57.98, "Si": 21.01}, "how_its_cells_were_made": "The learned potential PET-MAD-S 1.6 cooled 6 melts of about 100 atoms (starting temperature 3600 to 4400 K) at 99 to 120 K/ps, with its pressure corrected to DFT's, to 45% of their starting temperature, and then to 300 K in a few ps. VASP, in r²SCAN+rVV10 without spin, then relaxed each glass's atoms and volume at 0 K. Springs kept the hot anions from pairing. So fast a quench leaves more disorder than a real glass has, and the composition may really crystallise or unmix.", "cell": "Number 2 of 6. One cell's values scatter about the glass's.", "atoms_in_the_cell": {"B": 5, "K": 12, "Na": 3, "O": 57, "Si": 21}, "structure": {"method": "A learned potential's quench, last relaxed in r²SCAN+rVV10 by our DFT code.", "cubic_cell_side_angstrom": 11.485, "positions_angstrom": {"B": [[6.98, 2.41, 2.77], [4.22, 10.71, 8.93], [0.8, 2.06, 4.34], [5.89, 3.34, 8.79], [6.3, 0.44, 4.23]], "K": [[9.84, 9.73, 5.89], [3.99, 3.27, 2.43], [3.64, 1.68, 10.75], [9.58, 4.54, 4.5], [7.64, 1.3, 7.41], [7.39, 8.13, 4.05], [5.73, 4.4, 5.25], [3.54, 1.67, 6.8], [10.62, 7.18, 1.88], [9.25, 11.42, 2.46], [6.88, 9.03, 9.1], [5.92, 10.96, 1.06]], "Na": [[4.33, 10.11, 3.6], [3.6, 8.93, 0.03], [7.96, 1.68, 11.07]], "O": [[6.39, 1.8, 3.92], [3.98, 6.76, 5.13], [4.99, 9.07, 5.71], [8.19, 10.62, 11.47], [9.37, 1.47, 9.48], [1.74, 4.53, 6.82], [4.85, 10.72, 7.7], [10.68, 9.76, 0.35], [10.66, 5.18, 6.98], [4.36, 6.71, 0.3], [8.81, 5.54, 10.17], [5.52, 4.45, 7.94], [6.91, 3.83, 2.91], [0.6, 4.66, 9.17], [5.16, 7.05, 7.45], [0.29, 1.15, 5.22], [2.8, 8.21, 6.99], [10.42, 0.35, 7.3], [5.49, 0.21, 5.4], [1.63, 9.92, 10.71], [2.09, 8.25, 4.05], [1.39, 9.0, 1.63], [9.84, 10.3, 9.36], [0.43, 0.4, 9.45], [1.01, 9.64, 8.15], [3.34, 3.63, 4.92], [0.18, 7.63, 6.67], [9.75, 7.22, 8.37], [6.4, 6.25, 9.64], [1.45, 7.18, 8.95], [1.43, 1.76, 3.17], [3.51, 0.68, 1.84], [11.48, 2.69, 7.43], [6.91, 3.66, 9.72], [3.82, 5.84, 9.42], [2.03, 10.71, 3.51], [1.96, 5.81, 11.17], [11.1, 9.38, 3.57], [9.22, 7.04, 5.72], [5.89, 6.15, 2.49], [9.38, 2.26, 5.71], [7.02, 4.94, 0.48], [2.93, 11.33, 8.86], [11.06, 6.64, 10.66], [6.78, 10.88, 3.57], [3.34, 6.36, 2.62], [1.62, 5.72, 4.48], [0.93, 0.07, 1.25], [7.28, 10.11, 6.7], [8.96, 8.18, 10.67], [4.7, 10.24, 10.06], [5.39, 2.15, 8.65], [4.81, 8.58, 2.07], [8.53, 5.93, 2.52], [3.99, 4.05, 11.46], [0.67, 3.4, 4.66], [7.45, 1.78, 1.73]], "Si": [[10.25, 6.76, 6.86], [1.49, 10.7, 9.27], [0.75, 10.08, 0.59], [10.32, 0.35, 8.95], [9.63, 6.9, 9.93], [1.95, 4.29, 5.2], [0.93, 6.04, 9.97], [1.15, 9.34, 3.28], [7.28, 5.09, 10.4], [2.73, 6.79, 4.05], [10.68, 1.69, 6.38], [5.19, 5.9, 8.6], [9.36, 9.8, 10.84], [3.57, 5.48, 11.02], [7.2, 5.22, 2.08], [0.35, 4.25, 7.61], [4.66, 7.02, 1.88], [1.34, 8.13, 7.67], [5.77, 10.39, 6.39], [4.21, 7.8, 6.35], [2.06, 0.46, 2.41]]}}, "density": {"method": "The volume that VASP's r²SCAN+rVV10 gave after the learned potential's quench.", "known_error": "It was 4% from the measured density (root mean square) in 45 oxide glasses and dense films.", "g_per_cm3": 2.3}, "thermal_conductivity": {"method": "Calculated by the harmonic theory of Allen and Feldman, in r²SCAN+rVV10 without spin, by our plane-wave PAW DFT code. That relaxed the cell's atoms again at its volume, to 0.003 eV/Å, and found its force constants by perturbation theory, at 500 eV and Γ. They were interpolated to 4×4×4 wavevectors, with the long-ranged forces of the Born charges. A mode's diffusivity sums its couplings to the others by the heat flux, and we gave that sum's delta function a Gaussian's standard deviation of 1.3 meV, which is four spacings of the lower half of the modes. The modes have Bose–Einstein statistics, and the structure is frozen at every temperature. Anharmonicity, the long free paths of sound waves, any electrons' heat and a film's interfaces are left out.", "known_error": "It usually reads low, and it failed its check on films. For about 55 bulk oxide glasses at room temperature, it gave a median 0.8 of the measured value, and 0.65 to 1.1 for eight in ten. About a quarter of those were measured as diffusivities, which we multiplied by our own heat capacities. For 19 oxide and nitride films the median was 0.8 too, but that range was 0.5 to 1.6, and it predicted the changes between one laboratory's films no better than assuming none. In–Zn and In–Ga–Zn oxides read 0.45 to 0.75, and no oxide of Hf or Zr could be checked. Other temperatures are nearly unchecked, and the cold values can be much lower still, as Si₃N₄'s was at 100 K.", "at_300_k_w_per_m_k": 0.663, "along_x_y_and_z_at_300_k_w_per_m_k": [0.587, 0.671, 0.731], "by_temperature_w_per_m_k": {"100 K": 0.387, "150 K": 0.497, "200 K": 0.571, "250 K": 0.623, "300 K": 0.663, "400 K": 0.718, "500 K": 0.753, "600 K": 0.776}}, "dielectric_response": {"method": "Perturbation theory in r²SCAN+rVV10 by our DFT code, on a shifted 2×2×2 mesh, with the ions' part from the harmonic modes at Γ. One soft mode can dominate that part in a cell.", "known_error": "These weren't themselves checked against measurements. In 356 oxide cells both constants were a median 2% above those of a method in VASP, whose static constant erred by about 25% against measured oxides. That one was 1.6 to 1.8 times too high for five of nine films with much La or Zr, and only 0.4 to 0.6 of the four highest measured constants, those of Nb₂O₅, SrTa₂O₆, LaLuO₃ and a bismuth borate.", "electronic_dielectric_constant": 2.21, "static_dielectric_constant": 5.58, "mean_born_charges_e": {"B": 2.02, "K": 1.17, "Na": 1.06, "O": -1.6, "Si": 3.04}}, "run_times": ["r²SCAN+rVV10 relaxation, perturbation theory with a field and Allen–Feldman sums in our DFT code (98 atoms): 503 s on 16 vCPUs (AMD EPYC)."]}